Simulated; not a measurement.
{"formula": "ScZr6Zn2", "space_group": "C2/m", "property": "optical response and colour of a metal", "method": {"name": "r²SCAN", "program": "dft", "known_error": "In our tests on 21 metals, its reflectance near 633 nm missed the measured one by 4 percentage points in the median, but by 19 to 28 in copper, TiN and AuAl₂, and in an earlier test by 38 in VN."}, "notes": ["The spectrum is that of independent particles, without local fields or spin–orbit coupling. The free electrons' damping isn't calculated, but taken as 0.1 eV. The transitions between bands are smeared by 0.1 eV, and their lifetimes, which would smooth peaks and dips, are left out.", "A reflectance is a flat surface's at normal incidence, and the colour is that of its mirror reflection in daylight. They and ε are means over polarisations. The film is free-standing and has that mean ε, and the sunlight is AM1.5G. The sphere is far smaller than the wavelength, and a value for a range is a mean over photon energy.", "The lowest plasmon is taken as the first energy at which ε₁ rises through zero with an ε₂ under 2, or under 5 if that zero is sharp. The strongest peak of energy loss can lie far higher. Over 8 eV ε₁ often grazes zero, so the plasmon can be many eV wide, and another zero could have counted. Its energy hasn't been tested against measurement."], "values": {"unscreened_plasma_energy_of_free_electrons_eV": 2.69, "least_unscreened_plasma_energy_over_polarisations_eV": 2.21, "polarisation_of_plasmon_and_onset": "in the direction in which the crystal conducts best", "lowest_plasmon_eV": 15.32, "interband_onset_eV": null, "reflectance_percent": {"450 nm": 56, "550 nm": 56, "633 nm": 59, "650 nm": 59}, "permittivity_at_633_nm": {"ε1": -2.4, "ε2": 24}, "interband_ε2": {"0.5 eV": 85, "0.75 eV": 51, "1 eV": 37, "1.25 eV": 31, "1.5 eV": 31, "2 eV": 23, "3 eV": 16, "5 eV": 7.1}, "plasmonic_quality_−ε1/ε2_at_633_nm": 0.1, "colour_CIELAB": {"L*": 80, "a*": 1, "b*": 0, "C*": 1}, "sunlight_absorbed_by_an_opaque_piece_percent": 40, "daylight_through_a_10_nm_film_percent": 20, "width_of_hyperbolic_range_eV": 0.0, "absorption_of_a_small_sphere_in_water_um2_per_um3": {"400 to 700 nm": 14, "700 to 1350 nm": 4.6}, "mean_interband_ε2_from_800_to_2500_nm": 43}, "structure": {"cell": {"a": 11.642, "b": 3.273, "c": 10.587, "beta": 107.1}, "sites": [["Sc", "2a", 0, 0, 0], ["Zr", "4i", 0.0154, 0, 0.3478], ["Zr", "4i", 0.3114, 0, 0.124], ["Zr", "4i", 0.3092, 0, 0.4095], ["Zn", "4i", 0.3638, 0, 0.7981]], "relaxed_in": "r²SCAN", "starting_structure": "a calculated one from the Alexandria database"}, "ground_state": {"method": "r²SCAN", "program": "dft", "energy_above_hull_meV_per_atom": 65, "magnetic_order": "none"}, "notes_on_the_results": {"notes": ["The free electrons' plasma energy is 2.69 eV (3.3 along b, 2.5 nearly perpendicular to the ab plane and 2.2 at 7° from a). The plasmon is given for light polarised in the direction in which the crystal conducts best. That polarisation's ε₁ first rises through zero at 1.13 eV, but with an ε₂ of 29 that is too damped to count as a plasmon. The lowest zero that is sharp, or has little loss, is the plasmon at 15.32 eV.", "For light polarised in the direction in which the crystal conducts best, the ε₂ of the transitions between bands is already over 1 at 0.3 eV, the lowest energy that is looked at, so no onset is given. A clear window, in which it stays under 1 just above the plasmon, is looked for only where the plasmon lies under 5 eV.", "The absorption of a small sphere of it in water has no strong, clear peak between 0.5 and 5 eV, but rises to 75 μm² per μm³ by 5 eV. The sphere's plasmon needs ε₁ near −3.5 and a small ε₂.", "From 1.05 eV to 1.61 eV, ε₁ is negative for one polarisation and positive for another, and that is the widest of several such stretches. But to count as hyperbolic it has to be larger in size than ε₂ in both, and no such range is 0.05 eV wide. Within that stretch it comes nearest at 1.22 eV, where ε is −3.5 + 32i at 34° from c and 3.2 + 29i along b."]}, "run_times": {"this_property": ["r²SCAN single point with independent-particle optics (9 atoms, 320 k-points, 145 bands, k·p interpolation between the k-points): 2.1 min on 4 vCPUs (AMD EPYC)."]}}